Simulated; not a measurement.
{"formula": "Tl3PuCl6", "space_group": "P2_1/c", "property": "magnetic ground state among collinear orders", "method": {"name": "r²SCAN+rVV10", "program": "dft", "known_error": "On compounds of Ce, Yb and the actinides in our tests, it told rightly whether a magnet has a net moment or is an antiferromagnet in 29 of 41, and gave moments to 30 of 43 that have no magnetic order."}, "notes": ["The moments are spins alone, and a site's is that within a sphere whose radius is about 0.4 of its atom's shortest bond.", "The values with spin–orbit coupling rest on a further run, with no atom moved and the spins started along c. All the others leave it out. A small change in an actinide's spin doesn't show that the coupling matters little.", "A partly filled 5f shell has several states in r²SCAN, and a calculation can end in one that is up to 0.1 eV per atom above the lowest, with another gap and another ranking of the magnetic orders.", "The moments on plutonium are the spins alone, without the orbital moment, which opposes the spin and is usually as large or larger. The real moments on plutonium, and their order, may be quite different, or they may vanish. With five 5f electrons plutonium's real moment is about 1 μB at most, and with six it is zero, so a larger spin here doesn't mean a larger real moment.", "r²SCAN puts the filled 5f levels of plutonium too high and the empty ones too low, so the real gap may be much wider than r²SCAN's, as it was by 1.5 to 2 eV in our tests of three dioxides.", "With spin–orbit coupling a gap in r²SCAN+rVV10 is usually too narrow, so it needn't be nearer the real one than the gap without."], "caution": "Some of these results are doubtful; see the notes after them.", "values": {"magnetic_order": "ferromagnetic", "kind_of_order_is_decided_in_this_method": false, "net_moment_μB_per_formula_unit": 5.0, "magnetisation_T": 0.19, "site_moments_μB": {"Pu": 4.7}, "with_spin_orbit": {"sizes_of_spin_moments_μB": {"Pu": 4.53}, "net_spin_moment_μB_per_formula_unit": 4.85}, "without_it_on_the_same_k_points": {"sizes_of_spin_moments_μB": {"Pu": 4.7}, "net_spin_moment_μB_per_formula_unit": 5.0}, "list_of_orders": [{"order": "parallel spins", "energy_meV_per_magnetic_atom": 0}, {"order": "spins opposed in all of the Pu–Pu pairs at 7.20 Å and all at 7.35 Å", "energy_meV_per_magnetic_atom": 0.1}, {"order": "spins opposed in all of the Pu–Pu pairs at 7.20 Å and none at 7.35 Å", "energy_meV_per_magnetic_atom": 0.1}, {"order": "spins opposed in none of the Pu–Pu pairs at 7.20 Å and all at 7.35 Å", "energy_meV_per_magnetic_atom": 0.2}]}, "structure": {"cell": {"a": 7.198, "b": 8.319, "c": 12.117, "beta": 120.48}, "sites": [["Tl", "2a", 0, 0, 0], ["Tl", "4e", 0.1987, 0.0913, 0.7438], ["Pu", "2d", 0.5, 0, 0.5], ["Cl", "4e", 0.137, 0.1578, 0.4537], ["Cl", "4e", 0.2753, 0.718, 0.4219], ["Cl", "4e", 0.4193, 0.0684, 0.2609]], "relaxed_in": "r²SCAN+rVV10", "starting_structure": "a calculated one from the Alexandria database"}, "ground_state": {"method": "r²SCAN+rVV10", "program": "dft", "energy_above_hull_meV_per_atom": 50}, "notes_on_the_results": {"notes": ["By their coarse meshes of k-points, the list's energies can be several meV off.", "The lowest orders that were compared lie within 1 meV per magnetic atom of each other, so in this method the crystal would order only below about 10 K, if at all, unless other pairs of spins couple more strongly.", "The magnetic order is undecided, since the lowest states are too close to rank with confidence. One of them has opposed spins and no net moment, and the values are for another.", "This is the lowest state found from 12 collinear starts. The list's distances and energies, per Pu, are from rougher runs with fewer k-points, on the structure relaxed from parallel spins. The list leaves out further states, from +0.2 up."]}}